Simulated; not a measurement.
{"molecule": "IrCp(vtms)(CO)", "what": "How carbonyl(cyclopentadienyl)(vinyltrimethylsilane)iridium ionises, takes up an electron and breaks into ions, in the gas", "formula": "C11H17IrOSi", "ligands": {"Cp": "cyclopentadienyl", "vtms": "vinyltrimethylsilane", "CO": "carbonyl"}, "about": "Each species is calculated as one molecule in vacuum, in its lowest form found. Molecules are chosen to fill series, and some have never been made.", "series": ["The ions of IrCp(CO)L (L neutral), in the gas", "Ions by the loss of Cp from IrCp(CO)L (L neutral), in the gas", "Ions by the loss of L from IrCp(CO)L (L neutral), in the gas", "Ions by the loss of CO from IrCp(CO)L (L neutral), in the gas"], "method": {"program": "PySCF 2.15.1, with density fitting. Our own code converges most of its orbitals, by direct minimisation, moves the atoms, and does some of its sums in a faster order.", "structures": "Relaxed in ωB97X-D3(BJ) and def2-TZVP (def2-SVP on C and H past 12 atoms), with core potentials beyond Kr, and with diffuse s and p functions for an anion. Differences of its forces gave the harmonic vibrations. Hirshfeld's charges and spins rest on spherical, spin-restricted Hartree–Fock atoms in their ground configurations, with fractional fillings.", "search": "A neutral's shapes, conformers and spins were searched with the learned potential OrbMol-v2, and then with DFT. Each ion was relaxed in its likely spins, first in def2-SVP, from the neutral's structure, from forms that the potential proposed and, with up to 8 atoms, from stretched and bent ones. It's the lowest form that any start reached, even if its bonds changed. Other isomers weren't searched for, and may lie lower. For IrCp(vtms)(CO)⁻ and Ir(vtms)(CO), a low form with other bonds that the search had passed over was then tried in ωB97M-V. Whatever its spin, such a further form is given only if, with the shared terms, it's over 0.05 eV below the first in ωB97M-V, and below it in another functional too.", "energies": "Differences of single points on those structures, with all electrons and scalar relativity (X2C), in x2c-TZVPPall with diffuse s, p and d functions (on H, x2c-TZVPall with a diffuse s). Each electronic state is the lowest found in ωB97X-D3(BJ), and the other methods start from it. Open shells are unrestricted, and so is a singlet where that was found to lower it. The main method is ωB97M-V, whose VV10 term is added after convergence, and B2GP-PLYP is a double hybrid. Each species has the spin that is lowest in ωB97M-V, unless all three other functionals put another lower. PBE0, and r²SCAN more so, tend to spread a hole or an extra electron too widely, which makes such ions too stable. An anion counts only if it holds its electron, in ωB97M-V and at its own structure, since the energy of one that doesn't depends on the basis.", "shared_terms": "Every method's value includes the same spin–orbit shift, from two-component X2C with Boettger's screening, in a split-valence basis, with 30% exact and 70% non-collinear Slater exchange, whose spin part is scaled where a transition metal's spin would otherwise change. In tests that scaling itself lowered a state by up to 0.14 eV (2% of an ionisation energy), and which states had it isn't recorded. The shift can also miss much of a degenerate level's lowering, which matters most in small radicals of heavy metals. Adiabatic values and thresholds are for 0 K, with the same unscaled zero-point energies. Vertical ones have none. An affinity is positive where the anion lies below the neutral.", "neutrals_whose_search_was_refined_in_PBE0-D3(BJ)_in_dft": ["IrCp(vtms)(CO)", "Cp", "IrCp(CO)", "SiMe3(vinyl)", "IrCp(vtms)", "CO"]}, "checks_against_measurements": ["On 24 measured vertical ionisation energies of transition metals' compounds (d⁰ and d¹⁰ halides and oxides, metallocenes and two carbonyls), ωB97M-V is off by a mean of 0.22 eV (2.3%), which passes the limit of 5% that was set beforehand, as do its trends. It had no case like this one, so this counts as unchecked.", "On 23 measured adiabatic ionisation energies of transition metals' compounds (small oxides, carbonyls, Cp compounds and three monofluorides), ωB97M-V is off by a mean of 0.22 eV (2.9%), which passes the limit of 5% that was set beforehand, as do its trends. It had no case like this one, so this counts as unchecked.", "On 36 measured adiabatic electron affinities of transition metals' compounds (mostly oxides and carbonyls, with only two halides), ωB97M-V is off by a mean of 0.20 eV (9.8%), which passes the limit of 12% that was set beforehand, as do its trends. It had no case like this one, so this counts as unchecked.", "On 14 measured vertical detachment energies (two thirds of them of metal halides' closed-shell anions), ωB97M-V is off by a mean of 0.13 eV (2.7%), but that is too few to judge. It gave no value for 1 more. Its mean signed error is -2.0%, and its largest is 0.22 eV. Its differences between related molecules are 17% off, and 5 of the 5 that are clearly not zero have the right sign. The other methods' mean errors are PBE0-D3(BJ) 11.1% on 14, r²SCAN-D4 15.0% on 14, B2GP-PLYP-D3(BJ) 5.4% on 14, CCSD(T) 1.2% on 14.", "On 16 measured thresholds of dissociative ionisation (of halomethanes, three hydrides and three carbonyls), ωB97M-V is off by a mean of 0.25 eV (2.1%), which passes the limit of 3% that was set beforehand, as do its trends. It had no case like this one, so this counts as unchecked.", "Vertical affinities and the other thresholds have no check of their own."], "check_of_the_search": "120 of these molecules, of up to 25 atoms, were drawn at random and calculated again from other starts, with twice the search. Of 63 main-group ones, 59 kept their ionisation energies and adiabatic affinity within 0.05 eV (about 0.5% of an ionisation energy), and in 1 a value changed by over 0.2 eV or only one search found the ion. Of 57 with a transition metal, 54 kept their ionisation energies and adiabatic affinity within 0.05 eV (about 0.5% of an ionisation energy), and in none a value changed by over 0.2 eV or only one search found the ion.", "check_in_a_second_code": "Psi4 1.11 repeated ωB97M-V's single points for 56 small molecules drawn at random, from its own first guess and with no search for the electronic state. Of 99 adiabatic ionisation energies and affinities, 88 agree within 0.02 eV (about 0.2% of an ionisation energy, or 1% of an affinity), and 9 differ by over 0.1 eV. In 8 of those Psi4's total energies are the higher, as they would be if it stopped in a higher state. The median difference is 0.3 meV. ", "doubts": ["Some of these results are doubtful; see the notes after them."], "ionisation": {"vertical_ionisation_energy": {"eV": {"ωB97M-V": 7.51, "PBE0-D3(BJ)": 7.42, "r²SCAN-D4": 7.37, "B2GP-PLYP-D3(BJ)": 7.53}, "agreement": "They agree on its sign, and span 0.16 eV (2% of ωB97M-V's).", "of_which_eV": {"spin–orbit": -0.04}}, "adiabatic_ionisation_energy": {"eV": {"ωB97M-V": 6.87, "PBE0-D3(BJ)": 6.89, "r²SCAN-D4": 6.88, "B2GP-PLYP-D3(BJ)": 7.03}, "agreement": "They agree on its sign, and span 0.16 eV (2% of ωB97M-V's).", "of_which_eV": {"zero-point": 0.0, "spin–orbit": -0.05}}, "the_ion's_relaxation_from_the_neutral's_structure_in_ωB97M-V_eV": -0.63, "the_orbital_that_is_emptied_in_ωB97M-V": {"percent_on": {"C 2p": 64, "Ir 5d": 24, "O 2p": 7}, "rms_radius_Å": 2.2, "without_that_electron_it_is_a": "doublet"}}, "attachment": {"adiabatic_electron_affinity": {"eV": {"ωB97M-V": -0.1, "PBE0-D3(BJ)": 0.05, "r²SCAN-D4": 0.26, "B2GP-PLYP-D3(BJ)": 0.06}, "agreement": "They disagree on its sign, and span 0.36 eV (360% of ωB97M-V's).", "of_which_eV": {"zero-point": 0.16, "spin–orbit": 0.0}}, "anion's_vertical_detachment_energy": {"eV": {"ωB97M-V": 1.53, "PBE0-D3(BJ)": 1.52, "r²SCAN-D4": 1.53, "B2GP-PLYP-D3(BJ)": 1.48}, "agreement": "They agree on its sign, and span 0.05 eV (3% of ωB97M-V's).", "of_which_eV": {"spin–orbit": 0.0}}, "the_extra_electron's_orbital_in_the_relaxed_anion_in_ωB97M-V": {"percent_on": {"C 2p": 45, "Ir 5d": 36, "C 2s": 9, "beyond the free atoms' filled and partly filled shells": 6}, "rms_radius_Å": 2.2, "without_that_electron_it_is_a": "singlet"}, "notes": ["At the neutral's structure, IrCp(vtms)(CO)⁻ isn't bound in these calculations, so no vertical affinity is given.", "In ωB97M-V the anion lies above the neutral and a free electron, so it's at best metastable.", "With its dipole of 2.5 D in ωB97M-V, the neutral may hold an electron very weakly at its own structure, farther out than these bases reach."]}, "breaking": {"a_threshold_is": "The least energy that an electron has to bring, for two parts at rest in their lowest forms. An ion can appear later than that, since no barrier or rate of breaking is calculated, and attachment happens only at the molecule's resonances, which aren't calculated either. A negative threshold means that the step gives out energy. To break a bond into neutrals or an ion pair, an electron usually has to excite the molecule first, which can take several eV more than the energy given. Only the breaks that are listed were calculated, and another, such as one within a ligand or the loss of H2 or HX, may need less.", "breaks": [{"parts": [{"species": "Ir(vtms)(CO)", "name": "carbonyl(vinyltrimethylsilane)iridium", "spins": {"Ir(vtms)(CO)": "doublet", "Ir(vtms)(CO)⁺": "singlet", "Ir(vtms)(CO)⁻": "singlet"}, "in_ωB97M-V_eV": {"adiabatic ionisation energy, to Ir(vtms)(CO)⁺ (rearranged)": 6.74, "adiabatic electron affinity": 1.64}, "notes": ["Ir(vtms)(CO)⁺ has 1 new Ir–C contact at a bonding distance (2.33 Å).", "In the search's def2-SVP, the lowest form with the neutral's bonds is a triplet 1.0 eV higher, which may not be a minimum."]}, {"species": "Cp", "name": "cyclopentadienyl radical", "spins": {"Cp": "doublet", "Cp⁺": "triplet", "Cp⁻": "singlet"}, "in_ωB97M-V_eV": {"adiabatic ionisation energy": 8.32, "adiabatic electron affinity": 1.78}}], "thresholds": [{"bond dissociation energy at 0 K": "IrCp(vtms)(CO) → Ir(vtms)(CO) + Cp", "eV": {"ωB97M-V": 4.02, "PBE0-D3(BJ)": 4.07, "r²SCAN-D4": 3.92, "B2GP-PLYP-D3(BJ)": 4.33}, "agreement": "They agree on its sign, and span 0.41 eV (10% of ωB97M-V's).", "of_which_eV": {"zero-point": -0.26, "spin–orbit": -0.17}}, {"dissociative ionisation": "e⁻ + IrCp(vtms)(CO) → Ir(vtms)(CO)⁺ (rearranged) + Cp + 2 e⁻", "eV": {"ωB97M-V": 10.76, "PBE0-D3(BJ)": 10.64, "r²SCAN-D4": 10.54, "B2GP-PLYP-D3(BJ)": 10.94}, "agreement": "They agree on its sign, and span 0.40 eV (4% of ωB97M-V's).", "of_which_eV": {"zero-point": -0.2, "spin–orbit": 0.06}, "dissociation_energy_of_IrCp(vtms)(CO)⁺_into_these_in_ωB97M-V_eV": 3.89}, {"dissociative ionisation": "e⁻ + IrCp(vtms)(CO) → Ir(vtms)(CO) + Cp⁺ + 2 e⁻", "eV": {"ωB97M-V": 12.34, "PBE0-D3(BJ)": 12.31, "r²SCAN-D4": 12.12, "B2GP-PLYP-D3(BJ)": 12.52}, "agreement": "They agree on its sign, and span 0.40 eV (3% of ωB97M-V's).", "of_which_eV": {"zero-point": -0.18, "spin–orbit": -0.17}, "dissociation_energy_of_IrCp(vtms)(CO)⁺_into_these_in_ωB97M-V_eV": 5.47}, {"dissociative attachment": "e⁻ + IrCp(vtms)(CO) → Ir(vtms)(CO)⁻ + Cp", "eV": {"ωB97M-V": 2.38, "PBE0-D3(BJ)": 2.21, "r²SCAN-D4": 1.96, "B2GP-PLYP-D3(BJ)": 2.22}, "agreement": "They agree on its sign, and span 0.42 eV (18% of ωB97M-V's).", "of_which_eV": {"zero-point": -0.29, "spin–orbit": 0.08}, "dissociation_energy_of_IrCp(vtms)(CO)⁻_into_these_in_ωB97M-V_eV": 2.29}, {"dissociative attachment": "e⁻ + IrCp(vtms)(CO) → Ir(vtms)(CO) + Cp⁻", "eV": {"ωB97M-V": 2.24, "PBE0-D3(BJ)": 2.34, "r²SCAN-D4": 2.23, "B2GP-PLYP-D3(BJ)": 2.5}, "agreement": "They agree on its sign, and span 0.27 eV (12% of ωB97M-V's).", "of_which_eV": {"zero-point": -0.25, "spin–orbit": -0.17}, "dissociation_energy_of_IrCp(vtms)(CO)⁻_into_these_in_ωB97M-V_eV": 2.14}, {"ion pair": "e⁻ + IrCp(vtms)(CO) → Ir(vtms)(CO)⁺ (rearranged) + Cp⁻ + e⁻", "eV": {"ωB97M-V": 8.98, "PBE0-D3(BJ)": 8.91, "r²SCAN-D4": 8.85, "B2GP-PLYP-D3(BJ)": 9.11}, "agreement": "They agree on its sign, and span 0.26 eV (3% of ωB97M-V's).", "of_which_eV": {"zero-point": -0.2, "spin–orbit": 0.06}}]}, {"parts": [{"species": "IrCp(CO)", "name": "carbonyl(cyclopentadienyl)iridium", "spins": {"IrCp(CO)": "triplet", "IrCp(CO)⁺": "doublet", "IrCp(CO)⁻": "doublet"}, "in_ωB97M-V_eV": {"adiabatic ionisation energy": 6.87, "adiabatic electron affinity": 1.53}}, {"species": "SiMe3(vinyl)", "name": "vinyltrimethylsilane", "spins": {"SiMe3(vinyl)": "singlet", "SiMe3(vinyl)⁺": "doublet"}, "in_ωB97M-V_eV": {"adiabatic ionisation energy": 9.09}, "notes": ["No form of SiMe3(vinyl)⁻ was found that holds its electron and lies less than 1 eV above SiMe3(vinyl), in ωB97X-D3(BJ) and without zero-point energy."]}], "thresholds": [{"bond dissociation energy at 0 K": "IrCp(vtms)(CO) → IrCp(CO) + SiMe3(vinyl)", "eV": {"ωB97M-V": 2.7, "PBE0-D3(BJ)": 2.8, "r²SCAN-D4": 2.69, "B2GP-PLYP-D3(BJ)": 3.05}, "agreement": "They agree on its sign, and span 0.36 eV (13% of ωB97M-V's).", "of_which_eV": {"zero-point": -0.12, "spin–orbit": -0.01}}, {"dissociative ionisation": "e⁻ + IrCp(vtms)(CO) → IrCp(CO)⁺ + SiMe3(vinyl) + 2 e⁻", "eV": {"ωB97M-V": 9.58, "PBE0-D3(BJ)": 9.74, "r²SCAN-D4": 9.77, "B2GP-PLYP-D3(BJ)": 9.94}, "agreement": "They agree on its sign, and span 0.36 eV (4% of ωB97M-V's).", "of_which_eV": {"zero-point": -0.11, "spin–orbit": -0.01}, "dissociation_energy_of_IrCp(vtms)(CO)⁺_into_these_in_ωB97M-V_eV": 2.7}, {"dissociative ionisation": "e⁻ + IrCp(vtms)(CO) → IrCp(CO) + SiMe3(vinyl)⁺ + 2 e⁻", "eV": {"ωB97M-V": 11.79, "PBE0-D3(BJ)": 11.71, "r²SCAN-D4": 11.46, "B2GP-PLYP-D3(BJ)": 12.2}, "agreement": "They agree on its sign, and span 0.74 eV (6% of ωB97M-V's).", "of_which_eV": {"zero-point": -0.2, "spin–orbit": -0.01}, "dissociation_energy_of_IrCp(vtms)(CO)⁺_into_these_in_ωB97M-V_eV": 4.92}, {"dissociative attachment": "e⁻ + IrCp(vtms)(CO) → IrCp(CO)⁻ + SiMe3(vinyl)", "eV": {"ωB97M-V": 1.17, "PBE0-D3(BJ)": 1.24, "r²SCAN-D4": 1.08, "B2GP-PLYP-D3(BJ)": 1.24}, "agreement": "They agree on its sign, and span 0.16 eV (14% of ωB97M-V's).", "of_which_eV": {"zero-point": -0.18, "spin–orbit": 0.02}, "dissociation_energy_of_IrCp(vtms)(CO)⁻_into_these_in_ωB97M-V_eV": 1.07}, {"ion pair": "e⁻ + IrCp(vtms)(CO) → IrCp(CO)⁻ + SiMe3(vinyl)⁺ + e⁻", "eV": {"ωB97M-V": 10.26, "PBE0-D3(BJ)": 10.14, "r²SCAN-D4": 9.85, "B2GP-PLYP-D3(BJ)": 10.39}, "agreement": "They agree on its sign, and span 0.54 eV (5% of ωB97M-V's).", "of_which_eV": {"zero-point": -0.26, "spin–orbit": 0.02}}]}, {"parts": [{"species": "IrCp(vtms)", "name": "(cyclopentadienyl)(vinyltrimethylsilane)iridium", "spins": {"IrCp(vtms)": "singlet", "IrCp(vtms)⁺": "doublet", "IrCp(vtms)⁻": "doublet"}, "in_ωB97M-V_eV": {"adiabatic ionisation energy": 6.27, "adiabatic electron affinity, to IrCp(vtms)⁻ (rearranged)": 0.89}, "notes": ["IrCp(vtms) has 1 further Ir–C contact at a bonding distance (2.43 Å) and 1 further Ir–H contact at a bonding distance (1.83 Å).", "IrCp(vtms)⁻ has 1 stretched or broken Ir–C bond (3.65 Å) and 1 stretched or broken Ir–H bond (3.20 Å)."]}, {"species": "CO", "name": "carbon monoxide", "spins": {"CO": "singlet", "CO⁺": "doublet"}, "in_ωB97M-V_eV": {"adiabatic ionisation energy": 14.21}, "notes": ["No form of CO⁻ was found that holds its electron and lies less than 1 eV above CO, in ωB97X-D3(BJ) and without zero-point energy."]}], "thresholds": [{"bond dissociation energy at 0 K": "IrCp(vtms)(CO) → IrCp(vtms) + CO", "eV": {"ωB97M-V": 2.07, "PBE0-D3(BJ)": 2.37, "r²SCAN-D4": 2.54, "B2GP-PLYP-D3(BJ)": 2.39}, "agreement": "They agree on its sign, and span 0.47 eV (23% of ωB97M-V's).", "of_which_eV": {"zero-point": -0.14, "spin–orbit": -0.04}}, {"dissociative ionisation": "e⁻ + IrCp(vtms)(CO) → IrCp(vtms)⁺ + CO + 2 e⁻", "eV": {"ωB97M-V": 8.34, "PBE0-D3(BJ)": 8.59, "r²SCAN-D4": 8.72, "B2GP-PLYP-D3(BJ)": 8.71}, "agreement": "They agree on its sign, and span 0.38 eV (5% of ωB97M-V's).", "of_which_eV": {"zero-point": -0.12, "spin–orbit": -0.07}, "dissociation_energy_of_IrCp(vtms)(CO)⁺_into_these_in_ωB97M-V_eV": 1.47}, {"dissociative ionisation": "e⁻ + IrCp(vtms)(CO) → IrCp(vtms) + CO⁺ + 2 e⁻", "eV": {"ωB97M-V": 16.28, "PBE0-D3(BJ)": 16.35, "r²SCAN-D4": 16.37, "B2GP-PLYP-D3(BJ)": 16.42}, "agreement": "They agree on its sign, and span 0.14 eV (1% of ωB97M-V's).", "of_which_eV": {"zero-point": -0.13, "spin–orbit": -0.04}, "dissociation_energy_of_IrCp(vtms)(CO)⁺_into_these_in_ωB97M-V_eV": 9.41}, {"dissociative attachment": "e⁻ + IrCp(vtms)(CO) → IrCp(vtms)⁻ (rearranged) + CO", "eV": {"ωB97M-V": 1.18, "PBE0-D3(BJ)": 1.55, "r²SCAN-D4": 1.6, "B2GP-PLYP-D3(BJ)": 1.57}, "agreement": "They agree on its sign, and span 0.42 eV (36% of ωB97M-V's).", "of_which_eV": {"zero-point": -0.26, "spin–orbit": 0.0}, "dissociation_energy_of_IrCp(vtms)(CO)⁻_into_these_in_ωB97M-V_eV": 1.08}, {"ion pair": "e⁻ + IrCp(vtms)(CO) → IrCp(vtms)⁻ (rearranged) + CO⁺ + e⁻", "eV": {"ωB97M-V": 15.39, "PBE0-D3(BJ)": 15.53, "r²SCAN-D4": 15.44, "B2GP-PLYP-D3(BJ)": 15.59}, "agreement": "They agree on its sign, and span 0.20 eV (1% of ωB97M-V's).", "of_which_eV": {"zero-point": -0.26, "spin–orbit": 0.0}}]}], "notes": ["In ωB97M-V the lowest dissociative ionisation here is e⁻ + IrCp(vtms)(CO) → IrCp(vtms)⁺ + CO + 2 e⁻, at 8.34 eV. It's the lowest in the other methods too.", "In ωB97M-V the lowest dissociative attachment here is e⁻ + IrCp(vtms)(CO) → IrCp(CO)⁻ + SiMe3(vinyl), at 1.17 eV. It's the lowest in the other methods too."]}, "structures": [{"species": "IrCp(vtms)(CO)", "spin": "singlet", "in_ωB97X-D3(BJ)": {"parts": [{"part": "Ir", "count": 1, "Hirshfeld_charge_e": 0.14}, {"part": "Cp", "count": 1, "distances_Å": {"Ir–C": [2.213, 2.25, 2.251, 2.284, 2.305]}, "Hirshfeld_charge_e": 0.04}, {"part": "vtms", "count": 1, "distances_Å": {"Ir–C": [2.105, 2.132]}, "Hirshfeld_charge_e": -0.13}, {"part": "CO", "count": 1, "distances_Å": {"Ir–C": 1.837}, "Hirshfeld_charge_e": -0.05}], "angles_degrees": {"C–Ir–Cp": [134], "C–Ir–vtms": [89], "Cp–Ir–vtms": [137]}, "zero_point_energy_eV": 6.847, "atoms_Å": "Ir 0.000 0.000 0.000; C 1.154 -0.224 1.874; C 1.528 1.028 1.293; C 0.347 1.837 1.254; C -0.721 1.116 1.883; C -0.233 -0.157 2.267; H 1.820 -1.068 2.048; H 2.519 1.309 0.942; H 0.283 2.851 0.860; H -1.737 1.478 2.027; H -0.797 -0.940 2.770; C -0.148 0.910 -1.893; C -1.451 0.425 -1.502; Si -2.902 1.517 -1.099; C -2.399 3.208 -0.453; C -4.046 0.655 0.109; C -3.846 1.796 -2.700; H 0.397 0.418 -2.705; H 0.062 1.985 -1.833; H -1.786 -0.485 -2.019; H -2.079 3.205 0.598; H -3.262 3.889 -0.530; H -1.586 3.641 -1.058; H -3.544 0.415 1.057; H -4.400 -0.295 -0.324; H -4.932 1.273 0.330; H -4.159 0.838 -3.146; H -3.219 2.320 -3.439; H -4.752 2.402 -2.532; C 0.231 -1.643 -0.788; O 0.386 -2.669 -1.290"}}, {"species": "IrCp(vtms)(CO)⁺", "spin": "doublet", "⟨S²⟩_in_ωB97M-V": 0.76, "starts_relaxed": {"by the learned potential": 36, "by DFT": 3}, "in_ωB97X-D3(BJ)": {"parts": [{"part": "Ir", "count": 1, "Hirshfeld_charge_e": 0.27, "Hirshfeld_spin": 0.51}, {"part": "Cp", "count": 1, "distances_Å": {"Ir–C": [2.197, 2.215, 2.227, 2.239, 2.254]}, "Hirshfeld_charge_e": 0.39, "Hirshfeld_spin": 0.23}, {"part": "vtms", "count": 1, "distances_Å": {"Ir–C": [2.166, 2.228]}, "Hirshfeld_charge_e": 0.23, "Hirshfeld_spin": 0.18}, {"part": "CO", "count": 1, "distances_Å": {"Ir–C": 1.9}, "Hirshfeld_charge_e": 0.11, "Hirshfeld_spin": 0.08}], "angles_degrees": {"C–Ir–Cp": [130], "C–Ir–vtms": [95], "Cp–Ir–vtms": [131]}, "zero_point_energy_eV": 6.848, "atoms_Å": "Ir 0.000 0.000 0.000; C 1.722 -0.831 -1.141; C 0.639 -1.774 -1.208; C 0.333 -2.187 0.120; C 1.240 -1.503 1.013; C 2.128 -0.710 0.224; H 2.196 -0.345 -1.993; H 0.124 -2.096 -2.113; H -0.439 -2.901 0.409; H 1.286 -1.627 2.095; H 2.929 -0.074 0.602; C -1.506 0.861 -1.397; C -0.314 1.599 -1.426; Si 0.017 3.242 -0.516; C 1.652 3.089 0.376; C 0.112 4.521 -1.867; C -1.370 3.616 0.672; H -2.366 1.215 -0.821; H -1.753 0.150 -2.193; H 0.343 1.417 -2.286; H 1.957 4.072 0.770; H 1.598 2.396 1.231; H 2.449 2.745 -0.303; H 0.330 5.510 -1.433; H 0.909 4.290 -2.591; H -0.840 4.597 -2.416; H -1.281 4.670 0.982; H -2.364 3.505 0.210; H -1.338 3.014 1.591; C -1.311 0.286 1.345; O -2.096 0.385 2.159"}}, {"species": "IrCp(vtms)(CO)⁻", "spin": "doublet", "⟨S²⟩_in_ωB97M-V": 0.76, "starts_relaxed": {"by the learned potential": 32, "by DFT": 3}, "in_ωB97X-D3(BJ)": {"parts": [{"part": "Ir", "count": 1, "Hirshfeld_charge_e": 0.12, "Hirshfeld_spin": 0.48}, {"part": "Cp", "count": 1, "distances_Å": {"Ir–C": [2.24, 2.339, 2.708, 2.869, 3.037]}, "Hirshfeld_charge_e": -0.47, "Hirshfeld_spin": 0.31}, {"part": "vtms", "count": 1, "distances_Å": {"Ir–C": [2.084, 2.148]}, "Hirshfeld_charge_e": -0.4, "Hirshfeld_spin": 0.11}, {"part": "CO", "count": 1, "distances_Å": {"Ir–C": 1.816}, "Hirshfeld_charge_e": -0.25, "Hirshfeld_spin": 0.1}], "angles_degrees": {"C–Ir–Cp": [131], "C–Ir–vtms": [109], "Cp–Ir–vtms": [120]}, "zero_point_energy_eV": 6.685, "atoms_Å": "Ir 0.000 0.000 0.000; C -1.069 2.591 -0.614; C -2.197 1.840 -1.006; C -1.780 0.806 -1.874; C -0.350 0.899 -2.022; C 0.096 2.000 -1.208; H -1.064 3.420 0.097; H -3.218 1.994 -0.649; H -2.418 0.056 -2.344; H 0.238 0.406 -2.797; H 1.091 2.447 -1.230; C -0.504 -0.717 1.891; C -0.104 0.673 2.037; Si 1.555 1.178 2.634; C 2.769 -0.257 2.619; C 1.472 1.799 4.427; C 2.282 2.597 1.635; H 0.151 -1.504 2.289; H -1.568 -0.974 1.998; H -0.916 1.409 2.139; H 2.430 -1.073 3.278; H 3.759 0.077 2.976; H 2.880 -0.666 1.604; H 0.803 2.673 4.505; H 1.073 1.014 5.091; H 2.465 2.098 4.805; H 2.583 2.238 0.640; H 3.161 3.035 2.140; H 1.533 3.393 1.488; C 0.999 -1.446 -0.457; O 1.795 -2.303 -0.560"}}], "notes_on_the_results": {"doubts": ["ωB97M-V lies 0.38 eV outside the other functionals' range for e⁻ + IrCp(vtms)(CO) → IrCp(vtms)⁻ (rearranged) + CO (and over 0.3 eV for 1 more threshold), so the main value is unsure. In smaller compounds of transition metals where it did so, CCSD(T) usually lay towards the others.", "The singlet of IrCp(CO) lies too close to its triplet to be sure of its spin."]}, "run_times": ["ωB97X-D3(BJ) relaxations of a neutral species, with its vibrations, and its single points in four functionals and with spin–orbit coupling, and its ions at that structure, its Hartree–Fock orbitals and its dipole in small fields, in PySCF, 3 runs (21 to 31 atoms): 1,888 to 3,952 s each on 16 vCPUs (AMD EPYC).", "search over the ions' shapes, conformers and spins, with the learned potential OrbMol-v2, 6 runs (10 to 31 atoms): 28 to 327 s each on 4 vCPUs (AMD EPYC).", "ωB97X-D3(BJ) relaxations of a cation, with its vibrations, and its single points in four functionals and with spin–orbit coupling, in PySCF, 3 runs (21 to 31 atoms): 1,234 to 6,344 s each on 16 vCPUs (AMD EPYC, Intel Xeon).", "ωB97X-D3(BJ) relaxations of an anion, with its vibrations, and its single points in four functionals and with spin–orbit coupling, in PySCF, 4 runs (21 to 31 atoms): 1,273 to 6,732 s each on 16 vCPUs (AMD EPYC, Intel Xeon).", "search over shapes, conformers and spins, with the learned potential OrbMol-v2 (21 atoms): 72 s on 4 vCPUs (AMD EPYC).", "ωB97X-D3(BJ) relaxations of a neutral species, with a single point in ωB97M-V, in PySCF (21 atoms): 136 s on 8 vCPUs (AMD EPYC).", "ωB97X-D3(BJ) relaxations of a neutral species, with its vibrations, and its single points in four functionals and with spin–orbit coupling, and its ions at that structure, its Hartree–Fock orbitals and its dipole in small fields, in PySCF, 2 runs (2 to 10 atoms): 21 to 519 s each on 4 vCPUs (AMD EPYC).", "ωB97X-D3(BJ) relaxations of a cation, with its vibrations, and its single points in four functionals and with spin–orbit coupling, in PySCF, 2 runs (2 to 10 atoms): 26 to 537 s each on 4 vCPUs (AMD EPYC).", "ωB97X-D3(BJ) relaxations of an anion, with its vibrations, and its single points in four functionals and with spin–orbit coupling, in PySCF (10 atoms): 441 s on 4 vCPUs (AMD EPYC).", "ωB97X-D3(BJ) relaxations of a neutral species, with its vibrations, and its single points in four functionals and with spin–orbit coupling, and its ions at that structure, its Hartree–Fock orbitals and its dipole in small fields, in PySCF, 2 runs (13 to 18 atoms): 507 to 2,103 s each on 8 vCPUs (AMD EPYC).", "ωB97X-D3(BJ) relaxations of a cation, with its vibrations, and its single points in four functionals and with spin–orbit coupling, in PySCF, 2 runs (13 to 18 atoms): 427 to 935 s each on 8 vCPUs (AMD EPYC, Intel Xeon).", "ωB97X-D3(BJ) relaxations of an anion, with its vibrations, and its single points in four functionals and with spin–orbit coupling, in PySCF (13 atoms): 1,536 s on 8 vCPUs (Intel Xeon).", "ωB97X-D3(BJ) relaxations of an anion, in PySCF (18 atoms): 244 s on 8 vCPUs (AMD EPYC).", "ωB97X-D3(BJ) relaxations of an anion, in PySCF (2 atoms): 14 s on 4 vCPUs (AMD EPYC)."]}